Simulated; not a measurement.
{"formula": "Ta2MoO6", "space_group": "P4_2/mnm", "property": "band gap and magnetic moments under pressure", "method": {"name": "r²SCAN+U (U = 2.7 eV on Mo), from cells of slightly less and more volume with the shape and atoms relaxed, at 0 K", "program": "dft", "known_error": "In our tests of r²SCAN on nine mostly stiff crystals without moments, the gap's dE/d ln V was on average 1.0 eV from the measured one and its dE/dP 7 meV per GPa, though a soft crystal's error per GPa can be many times that, and those tests say nothing of a magnet's slopes."}, "notes": ["The slopes leave out spin–orbit coupling, which can change them.", "The remaining notes are on the crystal's structure and ground state.", "The gap in r²SCAN+U may be too narrow, but a U on Mo or W can also open a gap in a crystal that is really a metal.", "r²SCAN+U can choose the wrong magnetic order, or give one to a crystal that really has none."], "caution": "Some of these results are doubtful; see the notes after them.", "values": {"gap_slope_with_pressure_meV_per_GPa": -0.7, "gap_slope_with_log_volume_eV": 0.17, "least_direct_gap_slope_with_log_volume_eV": -0.5, "log_moment_slope_with_log_volume": 0.21, "hydrostatic_bulk_modulus_GPa": 227}, "structure": {"cell": {"a": 4.923, "c": 8.869}, "sites": [["Ta", "4e", 0, 0, 0.3238], ["Mo", "2a", 0, 0, 0], ["O", "4f", 0.3149, 0.3149, 0], ["O", "8j", 0.2848, 0.2848, 0.3221]], "relaxed_in": "r²SCAN+U (U = 2.7 eV on Mo)", "starting_structure": "a guess, made by putting other elements into another crystal's structure, and relaxing or resizing it with learned potentials"}, "ground_state": {"method": "r²SCAN+U", "program": "dft", "energy_above_hull_meV_per_atom": 80, "band_gap_eV": 0.9, "band_gap_with_spin_orbit_eV": 0.89, "magnetic_order": "antiferromagnetic"}, "notes_on_the_results": {"notes": ["With 2% less and more volume (steps of 0.02 in ln V), and the shape and atoms relaxed, in the same magnetic order, the pressure changes by +4.75 and −4.32 GPa, which is a bulk modulus of 227 GPa. Each 1% of volume changes a by 0.31% and c by 0.38%.", "The r²SCAN+U gap changes by −1 meV when squeezed and by +6 meV when stretched, so dE/d ln V is 0.17 eV and dE/dP is −0.7 meV per GPa. The two sides differ, so that slope is rough.", "The least direct gap changes by +13 meV when squeezed and by −7 meV when stretched, so its dE/d ln V is −0.50 eV and its dE/dP is 2.2 meV per GPa. The two sides differ, so that slope is rough.", "The integral of the spin density's size, which is 0.26 μB per atom, changes by −0.48% when squeezed and by +0.34% when stretched, so d ln m/d ln V is 0.21.", "A slope of under 1 eV in the volume is within the method's error, so even its sign is unsure.", "The remaining notes are on the crystal's structure and ground state.", "The lowest calculated mixture of competing phases rests on the fitted energy of Mo, with which that metal's compounds are usually off by 0.1 eV for each of its atoms, and seldom by over 0.3. Alloys and other metal-rich compounds of Mo are left out in r²SCAN+U, and one of them might lower the mixture."]}, "run_times": {"this_property": ["r²SCAN+U relaxation in a fixed cell, 5 runs (18 atoms, 192 k-points, spin-polarised): from 18 s (2 steps) to 46 s (5 steps) on 16 vCPUs (AMD EPYC), summing to 2.4 min.", "r²SCAN+U single point with band energies, 3 runs (18 atoms, 192 k-points, spin-polarised): from 15 s (bands at 48 k-points) to 19 s (bands at 47 k-points) on 16 vCPUs (AMD EPYC), summing to 51 s.", "Together these used 52 vCPU-minutes."]}}